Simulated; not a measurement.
{"formula": "Ca6Pd5Sn", "space_group": "Immm", "property": "plasma frequency and Fermi velocity", "method": {"name": "r²SCAN", "program": "The DFT code and BoltzTraP2 26.3.1", "known_error": "In our tests on 28 metals, its plasma frequencies missed the measured ones by 13% in the median and were mostly too high, most of all in the magnets Fe and FeSn, at 1.7 and 2.6 times the measured."}, "notes": ["BoltzTraP2 interpolated the bands from 903 irreducible k-points. The sums over the Fermi surface are at 300 K, without spin–orbit coupling. The plasma frequency is Drude's, unscreened. All electrons are taken to have one mean free path λ, which isn't calculated. Correlations that make electrons heavier are left out."], "structure": {"cell": {"a": 5.056, "b": 7.116, "c": 15.05}, "sites": [["Ca", "4g", 0, 0.2349, 0], ["Ca", "8l", 0, 0.2572, 0.3277], ["Pd", "2b", 0, 0.5, 0.5], ["Pd", "4i", 0, 0, 0.1679], ["Pd", "4j", 0.5, 0, 0.3419], ["Sn", "2c", 0.5, 0.5, 0]], "relaxed_in": "r²SCAN", "starting_structure": "a calculated one from the Alexandria database"}, "values": {"plasma_frequency_eV": 3.38, "rms_fermi_velocity_1e5_m_per_s": 4.78, "resistivity_times_mean_free_path_1e-16_ohm_m2": 22.6, "lowest_plasma_frequency_eV": 3.01, "highest_plasma_frequency_eV": 3.94, "resistivity_times_mean_free_path_along_best_axis_1e-16_ohm_m2": 20.3, "resistivity_times_mean_free_path_along_worst_axis_1e-16_ohm_m2": 24.6}, "ground_state": {"method": "r²SCAN", "program": "dft", "energy_above_hull_meV_per_atom": 72, "magnetic_order": "none"}, "notes_on_the_results": {"notes": ["The plasma frequency is 3.94 eV along b, 3.13 along a and 3.01 along c, with a root mean square of 3.38. On their own k-mesh, these sums have 0.43 states per eV and atom at the Fermi level.", "The resistivity times λ is 20.3 × 10⁻¹⁶ Ω m² along b, 23.1 along a and 24.6 along c, with a harmonic mean of 22.6."]}, "run_times": {"this_property": ["r²SCAN single point with band energies, 7 runs (12 atoms, 160 k-points): from 10 s (bands at 50 k-points) to 61 s (bands at 903 k-points) on 16 vCPUs, summing to 4.3 min.", "BoltzTraP2, band interpolation and Boltzmann transport, 4 runs (12 atoms, 6 bands): from 5 s (50 irreducible k-points) to 10 s (903 irreducible k-points) on 4 vCPUs (AMD EPYC), summing to 26 s.", "Together these used 70 vCPU-minutes."]}}